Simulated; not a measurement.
{"material": "Ir on GaN(0001)", "family": "contacts to nitride semiconductors", "design": {"semiconductor": "GaN", "face": "(0001)", "contact": "Ir"}, "name": "Ir on GaN(0001)", "semiconductor": "GaN", "semiconductor_face": "(0001)", "contact": "Ir", "contact_structure": "fcc", "contact_space_group": "Fm-3m", "spin": "none, so any magnetic order is left out", "terminating_element": null, "segregated_element": null, "method": "Periodic cells of alternating semiconductor and contact, each with two interfaces and its own orientation of the contact, which takes the strain. The learned potential PET-MAD chose each cell's endings and arrangement. Our DFT code then relaxed all but the semiconductor's middle in r²SCAN (PAW, 480 eV). A barrier joins r²SCAN's Fermi level to the bulk's HSE06 band edges through the electrostatic potential in that middle, with spin–orbit coupling in the valence edge. It is the named face's, and the interface energy is the mean of that face's and the opposite one's. The interface energy is against the bulk semiconductor and the strained contact, whose strain energy is the learned potential's, at the chemical potentials given, which are in the middle of any range that is left free, and against the pure element for any added atoms. That with no reservoir has each cell at the potentials that favour it least, of those that the two crystals allow. A relaxation has settled once its forces are under 0.12 eV/Å and the next step promises under 0.03 eV, or once they are under 0.35 eV/Å and two steps have gained under 0.03 eV.", "check_against_measurements": {"summary": "This method failed its comparison with measurements on such contacts. Against published electron barriers of 13 contacts on GaN and AlN, it was 1.16 eV off (root mean square), though studies of n-type and p-type layers differ by more than that among themselves. Within one study, the difference between two contacts was 1.00 eV off, which is worse than the 0.42 eV of predicting none. AlGaN₂, BN, most compounds and interface energies are unchecked. That comparison came before the search was made to favour stoichiometric faces, and a rerun of most of its cases was still worse than predicting none. The calculated gaps of GaN and AlN are 3.15 and 5.61 eV, against a measured 3.43 (Liu et al., MRS Proceedings) and 6.02 (Physical Review B 82, 075208, 2010). So these values are this method's, and aren't known to be a real contact's.", "properties": {}}, "notes": ["on this polar face the barrier is rough, as the potential's slope in the semiconductor's middle is followed in a straight line to the face", "every interface is clean and at 0 K; the search lets the outer 3 to 4 Å of each crystal mix, which for a reactive metal can take up most or all of the contact, as that may be only 11 Å thick", "the search is short and can miss the lowest arrangement, and the barriers have no image lowering or band bending", "the k-mesh is shifted to leave out the zone's centre, so states at a band's very edge aren't sampled; a negative barrier means that the Fermi level lies in the band, and its size is rough", "VASP supplied the band edges' small steps from the k-mesh to the true extrema, and the spin–orbit shift", "in choosing the cells, any more or less N than a stoichiometric face has was priced at whichever end of the semiconductor's range of chemical potentials favours it least", "the search could add or remove outer atoms, so the element that meets the contact needn't be the one that usually ends this face"], "electron_barrier_eV": 2.0, "hole_barrier_eV": 1.15, "hse06_band_gap_eV": 3.15, "interface_energy_J_per_m2": 1.32, "interface_energy_with_no_reservoir_J_per_m2": 1.92, "values_are": "means over the cells", "cells_without_a_result": 0, "barrier_standard_error_eV": 0.16, "barrier_standard_error_is": "from the 0.27 eV by which such a contact's cells usually scatter", "chemical_potentials_against_the_elements_eV": {"Ga": -0.65, "N": -0.65, "Ir": 0.0}, "cells": [{"contact_face": "(111)", "contact_strains_percent": [1.6, 1.6], "area_angstrom2": 26.4, "formula": "Ga27Ir23N24", "electron_barrier_eV": 1.72, "hole_barrier_eV": 1.43, "interface_energy_J_per_m2": 1.4, "rough_electron_barrier_at_the_opposite_face_eV": 2.25, "k_mesh": [6, 6, 1], "largest_force_eV_per_angstrom": 0.078, "relaxation_settled": true, "thickest_mixed_layer_angstrom": 0.0, "contact_atoms": 23, "contact_atoms_over_3.6_angstrom_from_the_semiconductors": 13, "structure_from_the_learned_potential": {"lattice_angstrom": [[0.0, 5.523, 0.0], [-4.783, -2.761, 0.0], [-0.003, 1.854, 36.043]], "species": ["Ir", "Ir", "Ir", "Ir", "Ir", "Ir", "Ir", "Ga", "Ga", "Ga", "N", "N", "N", "Ga", "Ga", "Ga", "N", "N", "N", "Ga", "Ga", "Ga", "N", "N", "N", "Ga", "Ga", "Ga", "N", "N", "N", "Ga", "Ga", "Ga", "N", "N", "N", "Ga", "Ga", "Ga", "N", "N", "N", "Ga", "Ga", "Ga", "N", "N", "N", "Ga", "Ga", "Ga", "N", "N", "N", "Ga", "Ga", "Ga", "Ir", "Ir", "Ir", "Ir", "Ir", "Ir", "Ir", "Ir", "Ir", "Ir", "Ir", "Ir", "Ir", "Ir", "Ir", "Ir"], "cartesian_positions_angstrom": [[-0.769, 0.438, -14.098], [-0.828, 3.203, -14.097], [-3.183, -0.885, -14.096], [-3.19, 1.84, -14.072], [-1.602, 1.675, -11.871], [-3.838, 3.296, -11.875], [-4.123, 0.548, -11.87], [-1.593, 4.602, -11.744], [-4.783, -0.923, -9.96], [-3.19, 1.837, -9.954], [-4.78, -0.921, -8.081], [-3.186, 1.841, -8.077], [-1.592, 4.602, -8.096], [-0.052, -0.03, -7.464], [-1.591, 2.824, -7.465], [-3.132, -0.032, -7.464], [-3.194, 0.004, -5.504], [0.008, 0.004, -5.503], [-1.593, 2.754, -5.504], [0.001, 1.841, -4.871], [-1.593, -0.92, -4.879], [-3.187, 1.841, -4.872], [0.0, 1.841, -2.917], [-1.594, -0.92, -2.917], [-3.188, 1.841, -2.917], [-3.188, 0.0, -2.277], [0.0, 0.0, -2.277], [-1.594, 2.761, -2.277], [-3.188, 0.0, -0.32], [0.0, 0.0, -0.32], [-1.594, 2.761, -0.32], [0.0, 1.841, 0.32], [-1.594, -0.92, 0.32], [-3.188, 1.841, 0.32], [0.0, 1.841, 2.277], [-1.594, -0.92, 2.277], [-3.188, 1.841, 2.277], [-3.188, 0.0, 2.917], [0.0, 0.0, 2.917], [-1.594, 2.761, 2.917], [-3.189, -0.001, 4.87], [-0.001, -0.0, 4.87], [-1.596, 2.76, 4.87], [-0.001, 1.841, 5.51], [-1.595, -0.921, 5.509], [-3.19, 1.84, 5.509], [-0.001, 1.841, 7.462], [-3.191, 1.84, 7.462], [-1.596, -0.922, 7.462], [-1.597, 2.76, 8.1], [-0.003, 0.0, 8.099], [-3.189, -0.0, 8.1], [-1.594, 2.761, 10.052], [-0.004, 5.516, 10.051], [-3.194, 0.0, 10.052], [-0.003, 1.85, 10.742], [-3.202, 1.833, 10.742], [-1.585, 4.595, 10.744], [-0.003, 3.693, 13.14], [-2.427, 2.291, 13.186], [-2.363, -0.472, 13.186], [-0.001, 0.969, 13.187], [-0.786, 2.306, 15.348], [-0.811, -0.461, 15.348], [-3.196, 0.943, 15.348], [-3.192, -1.832, 15.362], [-1.598, 0.932, 17.518], [-3.984, -0.44, 17.54], [-1.593, 3.684, 17.539], [-4.0, 2.314, 17.539], [-2.407, -0.438, 19.757], [-0.006, 0.917, 19.757], [-2.381, 2.321, 19.757], [-0.003, 3.693, 19.754]]}, "structure_relaxed_in_r2scan": {"lattice_angstrom": [[0.0, 5.523, 0.0], [-4.783, -2.761, 0.0], [-0.002, 1.828, 36.013]], "species": ["Ir", "Ir", "Ir", "Ir", "Ir", "Ir", "Ir", "Ga", "Ga", "Ga", "N", "N", "N", "Ga", "Ga", "Ga", "N", "N", "N", "Ga", "Ga", "Ga", "N", "N", "N", "Ga", "Ga", "Ga", "N", "N", "N", "Ga", "Ga", "Ga", "N", "N", "N", "Ga", "Ga", "Ga", "N", "N", "N", "Ga", "Ga", "Ga", "N", "N", "N", "Ga", "Ga", "Ga", "N", "N", "N", "Ga", "Ga", "Ga", "Ir", "Ir", "Ir", "Ir", "Ir", "Ir", "Ir", "Ir", "Ir", "Ir", "Ir", "Ir", "Ir", "Ir", "Ir", "Ir"], "cartesian_positions_angstrom": [[-0.799, 0.471, -14.086], [-0.788, 3.234, -14.083], [-3.186, -0.916, -14.082], [-3.185, 1.848, -14.062], [-1.601, 1.887, -11.893], [-4.02, 3.194, -11.894], [-3.947, 0.447, -11.888], [-1.593, 4.61, -11.851], [-4.783, -0.921, -9.953], [-3.188, 1.84, -9.953], [-4.782, -0.921, -8.089], [-3.187, 1.842, -8.086], [-1.595, 4.603, -8.106], [-0.057, -0.034, -7.462], [-1.594, 2.828, -7.462], [-3.131, -0.032, -7.462], [-3.192, 0.003, -5.504], [0.005, 0.004, -5.504], [-1.595, 2.754, -5.504], [0.0, 1.842, -4.87], [-1.594, -0.921, -4.874], [-3.189, 1.841, -4.87], [0.0, 1.841, -2.917], [-1.594, -0.92, -2.917], [-3.188, 1.841, -2.917], [-3.188, 0.0, -2.277], [0.0, 0.0, -2.277], [-1.594, 2.761, -2.277], [-3.188, 0.0, -0.32], [0.0, 0.0, -0.32], [-1.594, 2.761, -0.32], [0.0, 1.841, 0.32], [-1.594, -0.92, 0.32], [-3.188, 1.841, 0.32], [0.0, 1.841, 2.277], [-1.594, -0.92, 2.277], [-3.188, 1.841, 2.277], [-3.188, 0.0, 2.917], [0.0, 0.0, 2.917], [-1.594, 2.761, 2.917], [-3.19, 0.001, 4.873], [-0.0, -0.001, 4.874], [-1.593, 2.762, 4.873], [-0.0, 1.84, 5.505], [-1.595, -0.92, 5.505], [-3.188, 1.841, 5.505], [-0.003, 1.838, 7.461], [-3.185, 1.84, 7.461], [-1.596, -0.916, 7.46], [-1.594, 2.764, 8.098], [0.002, -0.002, 8.097], [-3.192, -0.0, 8.098], [-1.593, 2.765, 10.056], [0.002, 5.52, 10.054], [-3.192, -0.0, 10.056], [-0.002, 1.848, 10.735], [-3.195, 1.836, 10.736], [-1.586, 4.601, 10.734], [0.007, 3.694, 13.152], [-2.419, 2.284, 13.169], [-2.35, -0.478, 13.172], [0.016, 0.969, 13.167], [-0.774, 2.302, 15.329], [-0.806, -0.464, 15.329], [-3.176, 0.942, 15.333], [-3.181, -1.835, 15.351], [-1.585, 0.92, 17.517], [-3.969, -0.443, 17.531], [-1.582, 3.668, 17.53], [-3.997, 2.304, 17.534], [-2.395, -0.471, 19.734], [0.001, 0.912, 19.731], [-2.386, 2.293, 19.73], [0.004, 3.677, 19.727]]}}, {"contact_face": "(100)", "contact_strains_percent": [2.6, 1.6], "area_angstrom2": 61.6, "formula": "Ga70Ir56N63", "electron_barrier_eV": 2.15, "hole_barrier_eV": 1.0, "interface_energy_J_per_m2": 1.27, "rough_electron_barrier_at_the_opposite_face_eV": 0.02, "k_mesh": [6, 2, 1], "largest_force_eV_per_angstrom": 0.068, "relaxation_settled": true, "thickest_mixed_layer_angstrom": 0.0, "contact_atoms": 56, "contact_atoms_over_3.6_angstrom_from_the_semiconductors": 36, "structure_from_the_learned_potential": {"lattice_angstrom": [[0.0, 5.523, 0.0], [-11.159, -2.761, 0.0], [1.844, 3.074, 38.83]], "species": ["Ir", "Ir", "Ir", "Ir", "Ir", "Ir", "Ir", "Ir", "Ir", "Ir", "Ir", "Ir", "Ir", "Ir", "Ir", "Ir", "Ga", "Ga", "Ga", "Ga", "Ga", "Ga", "Ga", "N", "N", "N", "N", "N", "N", "N", "Ga", "Ga", "Ga", "Ga", "Ga", "Ga", "Ga", "N", "N", "N", "N", "N", "N", "N", "Ga", "Ga", "Ga", "Ga", "Ga", "Ga", "Ga", "N", "N", "N", "N", "N", "N", "N", "Ga", "Ga", "Ga", "Ga", "Ga", "Ga", "Ga", "N", "N", "N", "N", "N", "N", "N", "Ga", "Ga", "Ga", "Ga", "Ga", "Ga", "Ga", "N", "N", "N", "N", "N", "N", "N", "Ga", "Ga", "Ga", "Ga", "Ga", "Ga", "Ga", "N", "N", "N", "N", "N", "N", "N", "Ga", "Ga", "Ga", "Ga", "Ga", "Ga", "Ga", "N", "N", "N", "N", "N", "N", "N", "Ga", "Ga", "Ga", "Ga", "Ga", "Ga", "Ga", "N", "N", "N", "N", "N", "N", "N", "Ga", "Ga", "Ga", "Ga", "Ga", "Ga", "Ga", "N", "N", "N", "N", "N", "N", "N", "Ga", "Ga", "Ga", "Ga", "Ga", "Ga", "Ga", "Ir", "Ir", "Ir", "Ir", "Ir", "Ir", "Ir", "Ir", "Ir", "Ir", "Ir", "Ir", "Ir", "Ir", "Ir", "Ir", "Ir", "Ir", "Ir", "Ir", "Ir", "Ir", "Ir", "Ir", "Ir", "Ir", "Ir", "Ir", "Ir", "Ir", "Ir", "Ir", "Ir", "Ir", "Ir", "Ir", "Ir", "Ir", "Ir", "Ir"], "cartesian_positions_angstrom": [[-3.402, 0.021, -16.273], [-6.149, 0.021, -16.274], [-0.602, 0.021, -16.251], [-8.951, 0.021, -16.253], [-0.556, 2.78, -16.226], [-8.996, 2.781, -16.224], [-6.176, 2.78, -16.225], [-3.377, 2.779, -16.227], [-7.561, -1.34, -14.398], [-1.991, 4.181, -14.4], [-1.989, 1.384, -14.387], [-7.563, 1.383, -14.39], [-4.775, 4.188, -14.355], [-4.776, 1.37, -14.35], [-10.352, -1.356, -14.303], [-10.359, 1.405, -14.303], [-3.313, 0.012, -12.703], [-6.241, 0.013, -12.702], [-9.146, 0.03, -12.652], [-0.409, 0.03, -12.654], [-8.479, 2.792, -12.625], [-1.08, 2.794, -12.622], [-4.776, 2.782, -12.456], [-3.202, 0.003, -10.744], [-6.354, 0.002, -10.744], [-8.042, 2.767, -10.721], [-1.514, 2.767, -10.719], [-9.498, 0.001, -10.724], [-0.058, 0.002, -10.725], [-4.778, 2.772, -10.606], [-6.429, 1.833, -10.062], [-3.127, 1.833, -10.061], [-11.099, -0.933, -10.046], [-9.616, 1.829, -10.047], [-1.618, 4.598, -10.038], [-7.937, -0.926, -10.038], [-4.777, -0.881, -10.013], [-6.388, 1.841, -8.127], [-3.171, 1.841, -8.126], [-11.141, -0.923, -8.114], [-9.578, 1.839, -8.114], [-7.957, -0.922, -8.109], [-1.602, 4.601, -8.108], [-4.78, -0.908, -8.095], [-4.78, 2.76, -7.472], [-7.977, 2.76, -7.456], [-1.582, 2.76, -7.456], [-0.004, 0.0, -7.451], [-9.555, 0.0, -7.451], [-6.376, 0.007, -7.442], [-3.184, 0.007, -7.442], [-9.563, -0.0, -5.516], [-6.376, 0.002, -5.509], [-7.973, 2.761, -5.518], [-3.186, 0.002, -5.509], [-4.781, 2.759, -5.527], [0.0, -0.0, -5.515], [-1.59, 2.761, -5.518], [0.002, 1.841, -4.861], [-7.97, -0.92, -4.861], [-9.564, 1.841, -4.861], [-4.781, -0.922, -4.864], [-6.375, 1.844, -4.863], [-1.592, 4.602, -4.86], [-3.186, 1.844, -4.863], [0.0, 1.841, -2.917], [-7.971, -0.92, -2.917], [-9.565, 1.841, -2.917], [-4.783, -0.92, -2.917], [-6.377, 1.841, -2.917], [-1.594, 4.602, -2.917], [-3.188, 1.841, -2.917], [-9.565, 0.0, -2.277], [-6.377, 0.0, -2.277], [-7.971, 2.761, -2.277], [-3.188, 0.0, -2.277], [-4.783, 2.761, -2.277], [0.0, 0.0, -2.277], [-1.594, 2.761, -2.277], [-9.565, 0.0, -0.32], [-6.377, 0.0, -0.32], [-7.971, 2.761, -0.32], [-3.188, 0.0, -0.32], [-4.783, 2.761, -0.32], [0.0, 0.0, -0.32], [-1.594, 2.761, -0.32], [0.0, 1.841, 0.32], [-7.971, -0.92, 0.32], [-9.565, 1.841, 0.32], [-4.783, -0.92, 0.32], [-6.377, 1.841, 0.32], [-1.594, 4.602, 0.32], [-3.188, 1.841, 0.32], [0.0, 1.841, 2.277], [-7.971, -0.92, 2.277], [-9.565, 1.841, 2.277], [-4.783, -0.92, 2.277], [-6.377, 1.841, 2.277], [-1.594, 4.602, 2.277], [-3.188, 1.841, 2.277], [-9.565, 0.0, 2.917], [-6.377, 0.0, 2.917], [-7.971, 2.761, 2.917], [-3.188, 0.0, 2.917], [-4.783, 2.761, 2.917], [0.0, 0.0, 2.917], [-1.594, 2.761, 2.917], [-9.566, 0.0, 4.869], [-6.378, -0.0, 4.869], [-7.972, 2.761, 4.868], [-3.19, -0.0, 4.868], [-4.784, 2.761, 4.869], [-0.001, -0.0, 4.868], [-1.595, 2.761, 4.869], [-0.001, 1.84, 5.511], [-7.972, -0.921, 5.511], [-9.566, 1.842, 5.509], [-4.784, -0.92, 5.509], [-6.378, 1.841, 5.51], [-1.595, 4.603, 5.508], [-3.19, 1.84, 5.51], [-1.597, 4.605, 7.458], [-4.785, -0.92, 7.459], [-9.567, 1.842, 7.46], [-6.378, 1.841, 7.461], [-7.974, -0.921, 7.461], [-0.003, 1.838, 7.461], [-3.19, 1.839, 7.461], [-1.596, 2.767, 8.099], [-9.569, 0.003, 8.1], [-4.784, 2.763, 8.102], [-6.379, -0.0, 8.103], [-7.973, 2.76, 8.104], [-3.191, -0.003, 8.106], [-0.003, 5.519, 8.106], [-1.597, 2.768, 10.04], [-9.575, 0.003, 10.044], [-4.78, 2.762, 10.047], [-6.388, -0.004, 10.05], [-7.968, 2.755, 10.052], [-3.195, -0.009, 10.057], [-0.001, 5.513, 10.058], [-3.188, 1.844, 10.713], [-0.006, 1.845, 10.712], [-7.976, -0.921, 10.729], [-6.38, 1.837, 10.74], [-4.781, -0.928, 10.766], [-9.573, 1.832, 10.775], [-1.595, 4.591, 10.792], [-0.149, 4.463, 13.136], [-2.915, 4.464, 13.144], [-8.53, 1.706, 13.162], [-5.696, -1.053, 13.176], [-5.736, 1.711, 13.197], [-8.494, -1.049, 13.202], [-2.937, 1.713, 13.217], [-0.136, 1.713, 13.22], [-1.537, 3.112, 14.966], [-9.899, 0.345, 14.965], [-4.331, 3.101, 14.968], [-7.11, 0.329, 14.967], [-7.122, 3.085, 14.967], [-1.535, 0.31, 14.969], [-9.909, -2.448, 14.967], [-4.32, 0.316, 14.972], [-8.512, -1.05, 16.874], [-0.141, 1.713, 16.859], [-2.93, 1.713, 16.865], [-5.722, 1.71, 16.876], [-8.512, 1.71, 16.892], [-0.141, 4.471, 16.896], [-2.931, 4.47, 16.899], [-5.722, -1.052, 16.886], [-9.908, 0.329, 18.786], [-1.531, 3.09, 18.785], [-4.331, 3.091, 18.784], [-7.116, 3.093, 18.785], [-9.902, -2.429, 18.788], [-1.531, 0.334, 18.792], [-4.334, 0.333, 18.791], [-7.123, 0.331, 18.787], [-0.135, 4.481, 20.692], [-2.932, 4.485, 20.679], [-5.729, -1.04, 20.692], [-8.512, -1.047, 20.699], [-0.134, 1.707, 20.691], [-2.931, 1.704, 20.679], [-5.729, 1.708, 20.692], [-8.511, 1.714, 20.7]]}, "structure_relaxed_in_r2scan": {"lattice_angstrom": [[0.0, 5.523, 0.0], [-11.159, -2.761, 0.0], [1.847, 3.07, 38.789]], "species": ["Ir", "Ir", "Ir", "Ir", "Ir", "Ir", "Ir", "Ir", "Ir", "Ir", "Ir", "Ir", "Ir", "Ir", "Ir", "Ir", "Ga", "Ga", "Ga", "Ga", "Ga", "Ga", "Ga", "N", "N", "N", "N", "N", "N", "N", "Ga", "Ga", "Ga", "Ga", "Ga", "Ga", "Ga", "N", "N", "N", "N", "N", "N", "N", "Ga", "Ga", "Ga", "Ga", "Ga", "Ga", "Ga", "N", "N", "N", "N", "N", "N", "N", "Ga", "Ga", "Ga", "Ga", "Ga", "Ga", "Ga", "N", "N", "N", "N", "N", "N", "N", "Ga", "Ga", "Ga", "Ga", "Ga", "Ga", "Ga", "N", "N", "N", "N", "N", "N", "N", "Ga", "Ga", "Ga", "Ga", "Ga", "Ga", "Ga", "N", "N", "N", "N", "N", "N", "N", "Ga", "Ga", "Ga", "Ga", "Ga", "Ga", "Ga", "N", "N", "N", "N", "N", "N", "N", "Ga", "Ga", "Ga", "Ga", "Ga", "Ga", "Ga", "N", "N", "N", "N", "N", "N", "N", "Ga", "Ga", "Ga", "Ga", "Ga", "Ga", "Ga", "N", "N", "N", "N", "N", "N", "N", "Ga", "Ga", "Ga", "Ga", "Ga", "Ga", "Ga", "Ir", "Ir", "Ir", "Ir", "Ir", "Ir", "Ir", "Ir", "Ir", "Ir", "Ir", "Ir", "Ir", "Ir", "Ir", "Ir", "Ir", "Ir", "Ir", "Ir", "Ir", "Ir", "Ir", "Ir", "Ir", "Ir", "Ir", "Ir", "Ir", "Ir", "Ir", "Ir", "Ir", "Ir", "Ir", "Ir", "Ir", "Ir", "Ir", "Ir"], "cartesian_positions_angstrom": [[-3.395, 0.019, -16.258], [-6.162, 0.02, -16.258], [-0.597, 0.02, -16.24], [-8.964, 0.021, -16.24], [-0.566, 2.78, -16.222], [-8.995, 2.781, -16.222], [-6.18, 2.779, -16.226], [-3.377, 2.78, -16.226], [-7.566, -1.341, -14.37], [-1.994, 4.181, -14.368], [-1.995, 1.378, -14.363], [-7.56, 1.381, -14.364], [-4.781, 4.19, -14.343], [-4.777, 1.367, -14.336], [-10.36, -1.361, -14.292], [-10.357, 1.402, -14.29], [-3.314, 0.009, -12.705], [-6.245, 0.009, -12.706], [-9.158, 0.022, -12.657], [-0.403, 0.023, -12.656], [-8.47, 2.787, -12.621], [-1.092, 2.786, -12.619], [-4.78, 2.783, -12.455], [-3.205, -0.002, -10.732], [-6.356, -0.001, -10.732], [-8.046, 2.766, -10.705], [-1.516, 2.766, -10.704], [-9.5, 0.0, -10.711], [-0.061, 0.0, -10.711], [-4.781, 2.77, -10.593], [-6.43, 1.828, -10.069], [-3.132, 1.828, -10.069], [-11.102, -0.935, -10.048], [-9.618, 1.826, -10.048], [-1.621, 4.597, -10.041], [-7.941, -0.926, -10.042], [-4.781, -0.883, -10.017], [-6.391, 1.841, -8.122], [-3.171, 1.841, -8.122], [-11.14, -0.924, -8.107], [-9.581, 1.837, -8.107], [-7.958, -0.922, -8.102], [-1.604, 4.601, -8.102], [-4.781, -0.908, -8.089], [-4.781, 2.759, -7.476], [-7.98, 2.759, -7.457], [-1.583, 2.759, -7.457], [-0.006, -0.002, -7.45], [-9.556, -0.002, -7.45], [-6.377, 0.006, -7.444], [-3.186, 0.006, -7.443], [-9.563, -0.0, -5.511], [-6.377, 0.002, -5.507], [-7.972, 2.76, -5.516], [-3.187, 0.002, -5.507], [-4.782, 2.759, -5.527], [-0.001, -0.0, -5.511], [-1.591, 2.76, -5.516], [0.001, 1.841, -4.859], [-7.97, -0.921, -4.859], [-9.565, 1.841, -4.859], [-4.782, -0.923, -4.862], [-6.376, 1.844, -4.861], [-1.594, 4.601, -4.859], [-3.188, 1.844, -4.861], [0.0, 1.841, -2.917], [-7.971, -0.92, -2.917], [-9.565, 1.841, -2.917], [-4.783, -0.92, -2.917], [-6.377, 1.841, -2.917], [-1.594, 4.602, -2.917], [-3.188, 1.841, -2.917], [-9.565, 0.0, -2.277], [-6.377, 0.0, -2.277], [-7.971, 2.761, -2.277], [-3.188, 0.0, -2.277], [-4.783, 2.761, -2.277], [0.0, 0.0, -2.277], [-1.594, 2.761, -2.277], [-9.565, 0.0, -0.32], [-6.377, 0.0, -0.32], [-7.971, 2.761, -0.32], [-3.188, 0.0, -0.32], [-4.783, 2.761, -0.32], [0.0, 0.0, -0.32], [-1.594, 2.761, -0.32], [0.0, 1.841, 0.32], [-7.971, -0.92, 0.32], [-9.565, 1.841, 0.32], [-4.783, -0.92, 0.32], [-6.377, 1.841, 0.32], [-1.594, 4.602, 0.32], [-3.188, 1.841, 0.32], [0.0, 1.841, 2.277], [-7.971, -0.92, 2.277], [-9.565, 1.841, 2.277], [-4.783, -0.92, 2.277], [-6.377, 1.841, 2.277], [-1.594, 4.602, 2.277], [-3.188, 1.841, 2.277], [-9.565, 0.0, 2.917], [-6.377, 0.0, 2.917], [-7.971, 2.761, 2.917], [-3.188, 0.0, 2.917], [-4.783, 2.761, 2.917], [0.0, 0.0, 2.917], [-1.594, 2.761, 2.917], [-9.567, -0.001, 4.861], [-6.378, -0.001, 4.86], [-7.972, 2.76, 4.86], [-3.189, -0.001, 4.86], [-4.783, 2.76, 4.861], [-0.001, -0.001, 4.86], [-1.595, 2.76, 4.862], [-0.002, 1.838, 5.512], [-7.972, -0.922, 5.51], [-9.567, 1.84, 5.51], [-4.783, -0.921, 5.509], [-6.378, 1.84, 5.509], [-1.595, 4.602, 5.51], [-3.189, 1.838, 5.511], [-1.596, 4.602, 7.454], [-4.784, -0.921, 7.453], [-9.568, 1.841, 7.453], [-6.379, 1.839, 7.453], [-7.974, -0.924, 7.453], [-0.003, 1.834, 7.456], [-3.19, 1.835, 7.456], [-1.596, 2.762, 8.1], [-9.568, 0.0, 8.099], [-4.784, 2.761, 8.1], [-6.379, -0.003, 8.102], [-7.973, 2.757, 8.105], [-3.19, -0.007, 8.11], [-0.003, 5.515, 8.113], [-1.596, 2.766, 10.039], [-9.575, 0.003, 10.038], [-4.777, 2.763, 10.041], [-6.388, -0.002, 10.047], [-7.966, 2.757, 10.052], [-3.194, -0.008, 10.063], [-0.001, 5.514, 10.068], [-3.187, 1.842, 10.712], [-0.004, 1.845, 10.71], [-7.98, -0.922, 10.722], [-6.372, 1.835, 10.731], [-4.791, -0.932, 10.756], [-9.563, 1.825, 10.767], [-1.598, 4.583, 10.786], [-0.153, 4.461, 13.147], [-2.92, 4.463, 13.151], [-8.531, 1.706, 13.164], [-5.702, -1.052, 13.173], [-5.734, 1.712, 13.191], [-8.502, -1.047, 13.195], [-2.937, 1.716, 13.209], [-0.141, 1.716, 13.212], [-1.54, 3.116, 14.961], [-9.902, 0.349, 14.959], [-4.33, 3.102, 14.96], [-7.115, 0.331, 14.958], [-7.123, 3.086, 14.956], [-1.538, 0.312, 14.959], [-9.907, -2.447, 14.956], [-4.325, 0.316, 14.96], [-8.514, -1.052, 16.877], [-0.143, 1.71, 16.869], [-2.931, 1.712, 16.875], [-5.721, 1.71, 16.88], [-8.512, 1.709, 16.888], [-0.143, 4.471, 16.89], [-2.932, 4.471, 16.894], [-5.723, -1.052, 16.886], [-9.907, 0.327, 18.773], [-1.531, 3.09, 18.775], [-4.334, 3.089, 18.776], [-7.119, 3.09, 18.772], [-9.906, -2.434, 18.774], [-1.532, 0.329, 18.779], [-4.332, 0.327, 18.78], [-7.119, 0.327, 18.776], [-0.137, 4.474, 20.676], [-2.932, 4.479, 20.668], [-5.729, -1.047, 20.677], [-8.513, -1.053, 20.676], [-0.137, 1.703, 20.675], [-2.932, 1.7, 20.668], [-5.728, 1.704, 20.678], [-8.511, 1.71, 20.678]]}}, {"contact_face": "(100)", "contact_strains_percent": [1.6, -2.3], "area_angstrom2": 44.0, "formula": "Ga50Ir42N45", "electron_barrier_eV": 2.14, "hole_barrier_eV": 1.01, "interface_energy_J_per_m2": 1.31, "rough_electron_barrier_at_the_opposite_face_eV": -0.14, "k_mesh": [6, 4, 1], "largest_force_eV_per_angstrom": 0.074, "relaxation_settled": true, "thickest_mixed_layer_angstrom": 0.0, "contact_atoms": 42, "contact_atoms_over_3.6_angstrom_from_the_semiconductors": 30, "structure_from_the_learned_potential": {"lattice_angstrom": [[0.0, 5.523, 0.0], [-7.971, -2.761, 0.0], [2.104, 0.31, 39.11]], "species": ["Ir", "Ir", "Ir", "Ir", "Ir", "Ir", "Ir", "Ir", "Ir", "Ir", "Ir", "Ir", "Ga", "Ga", "Ga", "Ga", "Ga", "N", "N", "N", "N", "N", "Ga", "Ga", "Ga", "Ga", "Ga", "N", "N", "N", "N", "N", "Ga", "Ga", "Ga", "Ga", "Ga", "N", "N", "N", "N", "N", "Ga", "Ga", "Ga", "Ga", "Ga", "N", "N", "N", "N", "N", "Ga", "Ga", "Ga", "Ga", "Ga", "N", "N", "N", "N", "N", "Ga", "Ga", "Ga", "Ga", "Ga", "N", "N", "N", "N", "N", "Ga", "Ga", "Ga", "Ga", "Ga", "N", "N", "N", "N", "N", "Ga", "Ga", "Ga", "Ga", "Ga", "N", "N", "N", "N", "N", "Ga", "Ga", "Ga", "Ga", "Ga", "N", "N", "N", "N", "N", "Ga", "Ga", "Ga", "Ga", "Ga", "Ir", "Ir", "Ir", "Ir", "Ir", "Ir", "Ir", "Ir", "Ir", "Ir", "Ir", "Ir", "Ir", "Ir", "Ir", "Ir", "Ir", "Ir", "Ir", "Ir", "Ir", "Ir", "Ir", "Ir", "Ir", "Ir", "Ir", "Ir", "Ir", "Ir"], "cartesian_positions_angstrom": [[-3.462, 0.011, -16.35], [-6.088, 0.01, -16.35], [-0.801, 0.009, -16.345], [-0.779, 2.769, -16.346], [-6.102, 2.769, -16.294], [-3.448, 2.768, -16.295], [-7.435, -1.352, -14.449], [-2.116, 4.17, -14.449], [-2.112, 1.373, -14.439], [-7.439, 1.371, -14.44], [-4.774, -1.338, -14.38], [-4.776, 1.356, -14.375], [-3.322, 0.005, -12.695], [-6.232, 0.005, -12.694], [-0.356, 0.02, -12.65], [-1.23, 2.781, -12.646], [-4.777, 2.776, -12.478], [-3.203, -0.0, -10.743], [-6.353, -0.001, -10.743], [-0.043, 0.003, -10.729], [-1.542, 2.764, -10.727], [-4.778, 2.769, -10.621], [-3.143, 1.83, -10.056], [-6.413, 1.83, -10.056], [-1.617, 4.597, -10.043], [-7.938, -0.926, -10.043], [-4.777, -0.89, -10.012], [-3.174, 1.84, -8.124], [-6.385, 1.84, -8.125], [-1.6, 4.601, -8.115], [-7.96, -0.921, -8.115], [-4.78, -0.912, -8.096], [-4.78, 2.758, -7.465], [-0.002, 0.0, -7.453], [-1.587, 2.762, -7.453], [-6.376, 0.005, -7.442], [-3.183, 0.005, -7.442], [-6.377, 0.001, -5.51], [-3.186, 0.001, -5.51], [-4.781, 2.76, -5.524], [0.001, 0.0, -5.517], [-1.593, 2.762, -5.517], [0.0, 1.841, -4.859], [-4.781, -0.922, -4.862], [-6.374, 1.843, -4.861], [-1.591, 4.602, -4.859], [-3.188, 1.843, -4.861], [0.0, 1.841, -2.917], [-4.783, -0.92, -2.917], [-6.377, 1.841, -2.917], [-1.594, 4.602, -2.917], [-3.188, 1.841, -2.917], [-6.377, 0.0, -2.277], [-3.188, 0.0, -2.277], [-4.783, 2.761, -2.277], [0.0, 0.0, -2.277], [-1.594, 2.761, -2.277], [-6.377, 0.0, -0.32], [-3.188, 0.0, -0.32], [-4.783, 2.761, -0.32], [0.0, 0.0, -0.32], [-1.594, 2.761, -0.32], [0.0, 1.841, 0.32], [-4.783, -0.92, 0.32], [-6.377, 1.841, 0.32], [-1.594, 4.602, 0.32], [-3.188, 1.841, 0.32], [0.0, 1.841, 2.277], [-4.783, -0.92, 2.277], [-6.377, 1.841, 2.277], [-1.594, 4.602, 2.277], [-3.188, 1.841, 2.277], [-6.377, 0.0, 2.917], [-3.188, 0.0, 2.917], [-4.783, 2.761, 2.917], [0.0, 0.0, 2.917], [-1.594, 2.761, 2.917], [-6.378, -0.001, 4.869], [-3.19, -0.0, 4.868], [-4.784, 2.761, 4.868], [-0.001, -0.0, 4.868], [-1.596, 2.76, 4.869], [-0.001, 1.84, 5.511], [-4.783, -0.921, 5.51], [-6.378, 1.841, 5.509], [-1.595, 4.602, 5.508], [-3.19, 1.841, 5.51], [-1.596, 4.604, 7.458], [-6.38, 1.842, 7.459], [-4.785, -0.921, 7.461], [-3.191, 1.84, 7.461], [-0.003, 1.838, 7.462], [-6.379, 0.003, 8.101], [-1.597, 2.765, 8.101], [-4.787, 2.76, 8.102], [-3.19, -0.002, 8.103], [-0.003, 5.519, 8.105], [-6.381, 0.002, 10.043], [-1.598, 2.764, 10.043], [-3.193, -0.007, 10.05], [-4.787, 2.755, 10.05], [-0.004, 5.512, 10.058], [-0.004, 1.844, 10.717], [-3.196, 1.838, 10.73], [-4.782, -0.923, 10.733], [-6.387, 1.83, 10.776], [-1.591, 4.591, 10.777], [-0.011, 4.447, 13.146], [-2.661, 4.455, 13.173], [-5.331, 1.693, 13.174], [-2.671, 1.699, 13.211], [-5.319, -1.063, 13.211], [-0.01, 1.699, 13.229], [-1.342, 3.095, 15.025], [-6.653, 0.334, 15.025], [-4.001, 3.073, 15.028], [-3.995, 0.312, 15.028], [-6.655, 3.056, 15.028], [-1.338, 0.295, 15.028], [-0.012, 4.456, 16.992], [-2.671, 4.455, 16.98], [-5.329, -1.065, 16.961], [-0.012, 1.698, 16.948], [-2.667, 1.697, 16.956], [-5.326, 1.694, 16.983], [-1.344, 0.319, 18.904], [-3.997, 0.316, 18.904], [-6.654, 0.315, 18.912], [-1.342, 3.076, 18.908], [-3.999, 3.078, 18.907], [-6.658, 3.08, 18.911], [-2.67, 1.71, 20.84], [-5.325, 1.706, 20.843], [-0.014, 4.454, 20.844], [-2.67, 4.45, 20.844], [-5.325, -1.068, 20.842], [-0.015, 1.705, 20.84]]}, "structure_relaxed_in_r2scan": {"lattice_angstrom": [[0.0, 5.523, 0.0], [-7.971, -2.761, 0.0], [2.113, 0.31, 39.083]], "species": ["Ir", "Ir", "Ir", "Ir", "Ir", "Ir", "Ir", "Ir", "Ir", "Ir", "Ir", "Ir", "Ga", "Ga", "Ga", "Ga", "Ga", "N", "N", "N", "N", "N", "Ga", "Ga", "Ga", "Ga", "Ga", "N", "N", "N", "N", "N", "Ga", "Ga", "Ga", "Ga", "Ga", "N", "N", "N", "N", "N", "Ga", "Ga", "Ga", "Ga", "Ga", "N", "N", "N", "N", "N", "Ga", "Ga", "Ga", "Ga", "Ga", "N", "N", "N", "N", "N", "Ga", "Ga", "Ga", "Ga", "Ga", "N", "N", "N", "N", "N", "Ga", "Ga", "Ga", "Ga", "Ga", "N", "N", "N", "N", "N", "Ga", "Ga", "Ga", "Ga", "Ga", "N", "N", "N", "N", "N", "Ga", "Ga", "Ga", "Ga", "Ga", "N", "N", "N", "N", "N", "Ga", "Ga", "Ga", "Ga", "Ga", "Ir", "Ir", "Ir", "Ir", "Ir", "Ir", "Ir", "Ir", "Ir", "Ir", "Ir", "Ir", "Ir", "Ir", "Ir", "Ir", "Ir", "Ir", "Ir", "Ir", "Ir", "Ir", "Ir", "Ir", "Ir", "Ir", "Ir", "Ir", "Ir", "Ir"], "cartesian_positions_angstrom": [[-3.46, 0.012, -16.333], [-6.101, 0.011, -16.334], [-0.805, 0.01, -16.323], [-0.786, 2.769, -16.323], [-6.115, 2.77, -16.297], [-3.448, 2.769, -16.298], [-7.438, -1.353, -14.417], [-2.124, 4.168, -14.414], [-2.122, 1.373, -14.412], [-7.44, 1.372, -14.409], [-4.779, -1.336, -14.369], [-4.783, 1.357, -14.37], [-3.332, 0.006, -12.694], [-6.231, 0.004, -12.694], [-0.377, 0.017, -12.651], [-1.214, 2.775, -12.65], [-4.781, 2.773, -12.481], [-3.208, -0.004, -10.725], [-6.355, -0.004, -10.725], [-0.049, 0.002, -10.716], [-1.543, 2.763, -10.716], [-4.781, 2.768, -10.611], [-3.146, 1.828, -10.066], [-6.416, 1.827, -10.066], [-1.619, 4.594, -10.048], [-7.943, -0.929, -10.047], [-4.781, -0.893, -10.016], [-3.176, 1.839, -8.12], [-6.388, 1.839, -8.12], [-1.602, 4.6, -8.108], [-7.961, -0.923, -8.108], [-4.782, -0.912, -8.088], [-4.782, 2.757, -7.47], [-0.004, -0.002, -7.455], [-1.589, 2.76, -7.455], [-6.378, 0.004, -7.445], [-3.185, 0.004, -7.445], [-6.378, 0.002, -5.509], [-3.187, 0.002, -5.509], [-4.782, 2.759, -5.524], [-0.0, -0.0, -5.515], [-1.593, 2.761, -5.515], [-0.0, 1.84, -4.858], [-4.782, -0.923, -4.861], [-6.376, 1.842, -4.859], [-1.593, 4.602, -4.858], [-3.189, 1.843, -4.859], [0.0, 1.841, -2.917], [-4.783, -0.92, -2.917], [-6.377, 1.841, -2.917], [-1.594, 4.602, -2.917], [-3.188, 1.841, -2.917], [-6.377, 0.0, -2.277], [-3.188, 0.0, -2.277], [-4.783, 2.761, -2.277], [0.0, 0.0, -2.277], [-1.594, 2.761, -2.277], [-6.377, 0.0, -0.32], [-3.188, 0.0, -0.32], [-4.783, 2.761, -0.32], [0.0, 0.0, -0.32], [-1.594, 2.761, -0.32], [0.0, 1.841, 0.32], [-4.783, -0.92, 0.32], [-6.377, 1.841, 0.32], [-1.594, 4.602, 0.32], [-3.188, 1.841, 0.32], [0.0, 1.841, 2.277], [-4.783, -0.92, 2.277], [-6.377, 1.841, 2.277], [-1.594, 4.602, 2.277], [-3.188, 1.841, 2.277], [-6.377, 0.0, 2.917], [-3.188, 0.0, 2.917], [-4.783, 2.761, 2.917], [0.0, 0.0, 2.917], [-1.594, 2.761, 2.917], [-6.378, -0.002, 4.86], [-3.19, -0.002, 4.859], [-4.784, 2.759, 4.859], [-0.001, -0.002, 4.858], [-1.595, 2.759, 4.86], [-0.001, 1.837, 5.511], [-4.783, -0.923, 5.51], [-6.378, 1.839, 5.509], [-1.595, 4.6, 5.508], [-3.19, 1.838, 5.51], [-1.595, 4.6, 7.451], [-6.38, 1.838, 7.451], [-4.784, -0.926, 7.453], [-3.192, 1.835, 7.454], [-0.002, 1.832, 7.455], [-6.378, -0.002, 8.098], [-1.597, 2.759, 8.099], [-4.787, 2.755, 8.104], [-3.188, -0.007, 8.104], [-0.002, 5.513, 8.11], [-6.382, -0.0, 10.037], [-1.594, 2.762, 10.037], [-3.193, -0.008, 10.05], [-4.784, 2.754, 10.052], [-0.003, 5.511, 10.065], [-0.003, 1.842, 10.711], [-3.188, 1.834, 10.724], [-4.788, -0.926, 10.726], [-6.379, 1.821, 10.765], [-1.599, 4.583, 10.766], [-0.01, 4.455, 13.163], [-2.661, 4.458, 13.178], [-5.331, 1.698, 13.18], [-2.672, 1.706, 13.205], [-5.321, -1.056, 13.206], [-0.012, 1.708, 13.221], [-1.34, 3.102, 15.023], [-6.651, 0.34, 15.023], [-3.998, 3.084, 15.023], [-3.994, 0.321, 15.022], [-6.653, 3.067, 15.024], [-1.339, 0.305, 15.022], [-0.01, 4.465, 16.998], [-2.67, 4.462, 16.994], [-5.329, -1.057, 16.982], [-0.01, 1.704, 16.974], [-2.664, 1.7, 16.979], [-5.324, 1.702, 16.992], [-1.34, 0.32, 18.906], [-3.995, 0.32, 18.907], [-6.653, 0.32, 18.912], [-1.341, 3.082, 18.907], [-3.994, 3.08, 18.908], [-6.651, 3.081, 18.911], [-2.668, 1.709, 20.849], [-5.323, 1.706, 20.846], [-0.013, 4.459, 20.845], [-2.667, 4.454, 20.85], [-5.322, -1.066, 20.845], [-0.014, 1.704, 20.844]]}}], "notes_on_the_results": {"notes": ["the search could add or remove atoms at the chemical potentials given, as if from a reservoir, and the interface energy includes what that gained; had the two crystals been their only source, with pure elements left over, the same cells would give 1.92 J/m², or less if those elements reacted in turn"]}, "run_times": ["structure search with the learned potential PET-MAD, 5 runs (74 to 195 atoms): 259 to 777 s each on 16 vCPUs (AMD EPYC, Intel Xeon).", "r²SCAN relaxation in our DFT code, 3 runs (74 to 189 atoms): 193 to 443 s each on 16 vCPUs (AMD EPYC, Intel Xeon).", "r²SCAN single point in our DFT code (74 atoms): 564 s on 16 vCPUs (Intel Xeon).", "r²SCAN single point in our DFT code, 2 runs (137 to 189 atoms): 384 to 396 s each on 16 vCPUs (Intel Xeon)."]}